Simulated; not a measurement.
{"material": "Pb(111) on W₂C(111) (ζ-Fe₂N structure)", "family": "metal films on conducting carbides and nitrides", "design": {"metal": "Pb(111)", "substrate": "W2C(111)"}, "interface": "Pb(111) on W₂C(111) (ζ-Fe₂N structure)", "metal_structure": "fcc", "model": "A clean film on a clean face, at 0 K. It is strained to a common cell with at least six of its atoms to a layer, and never to a smaller one or a multiple of that, even where the two lattices match, so it usually meets the face at many different sites. The work of adhesion is the work to part them, or twice the metal's surface energy if that is less. The contact angle follows from it by the Young–Dupré equation.", "method": "r²SCAN+rVV10 with PAW at 450 eV, in the DFT code. The learned potential PET-MAD searched for the face's reconstruction and the film's placing, and DFT relaxed the lowest that it found, with the ceramic's lower half held and the film's outer layers rigid. There is no dipole correction. Each material's crystal and surface energy, and an insulator's band edges, were calculated once beforehand, and aren't among this design's timed runs.", "check_against_measurements": {"summary": "The work of adhesion was compared with published wetting, mostly read at second hand (Samsonov 1980, Xiao 1996, Nicholas 1998, Frage 2002, and others). Nearly all is of liquid drops, whose works were divided by 0.78, the median ratio of the liquids' measured tensions to the calculated surface energies. Only six pairs on these crystals were scored, too few for a verdict. Changes between Ag, Cu, Co and Ni on TiN were 0.89 J/m² off, against 1.68 for predicting none. The one change of substrate was 2.7 J/m² off, against a single doubtful angle for Co on ZrN, so the least change is supported only for a change of metal. On TiN and TiC, Ag, Cu, Co and Sn came out 0.5 to 1.2 J/m² too high. Pairs that reacted in the laboratory or were disputed were left out, though some are allowed here, such as Co on TiC. The angle was not scored, and the height is unchecked. Those six are all on the rock salt structure. Two that were found later, Cu on Mo₂C and Ag on Ti₂SnC, were missed by 0.1 and 0.2 J/m². The second was calculated to wet fully, so its value is just twice silver's surface energy. The other structures are unchecked, as are films of Sb, Bi and compounds.", "properties": {"work of adhesion": {"bar": "missed, with an error in a change of 1.30 J/m² where at most 0.45 was allowed, on 4 independent changes where 8 were needed", "least_change_taken_as_resolved": "1.5 J/m²"}}}, "work_of_adhesion_J_per_m2": 0.93, "work_to_part_J_per_m2": 1.95, "work_to_part_before_sides_relax_J_per_m2": 2.47, "work_to_part_by_PET_MAD_J_per_m2": 1.62, "given_back_as_sides_relax_J_per_m2": {"film": 0.34, "ceramic": 0.18}, "contact_angle_degrees": 0, "metal_surface_energy_J_per_m2": 0.47, "ceramic_surface_energy_mean_of_both_faces_J_per_m2": 3.06, "first_layer_above_highest_ceramic_atom_angstrom": 1.86, "first_layer_to_nearest_ceramic_atom": {"Pb–W": {"least_angstrom": 2.84, "mean_angstrom": 3.01, "film_atoms": 14, "film_atoms_near_the_least": 12, "near_means_within_angstrom": 0.35}, "Pb–C": {"least_angstrom": 2.71, "mean_angstrom": 3.29, "film_atoms": 14, "film_atoms_near_the_least": 3, "near_means_within_angstrom": 0.35}}, "in_the_top_angstrom_of_a_cell_of_the_bare_face": "3 W and 3 C", "area_angstrom2": 147.2, "film_principal_strains": [0.013, -0.0234], "angle_as_laid_between_film_shortest_in_plane_bond_and_face_shortest_repeat_degrees": 0.0, "k_mesh": [4, 1, 1], "crystals": ["W₂C is indexed in Pbcn, with a = 4.710 Å, b = 6.064 Å, c = 5.195 Å, as DFT relaxed it. It started from the Materials Project's entry mp-2034, which PET-MAD relaxed first."], "structure_relaxed_by_PET_MAD": {"cell_angstrom": [[7.013, 0.0, 0.0], [-2.479, 20.99, 0.0], [0.0, 0.0, 30.166]], "elements": ["W", "W", "W", "W", "W", "W", "C", "C", "C", "C", "C", "C", "W", "W", "W", "W", "W", "W", "C", "C", "C", "C", "C", "C", "W", "W", "W", "W", "W", "W", "W", "W", "W", "W", "W", "W", "W", "W", "W", "W", "W", "W", "C", "C", "C", "C", "C", "C", "W", "W", "W", "W", "W", "W", "C", "C", "C", "C", "C", "C", "W", "W", "W", "W", "W", "W", "W", "W", "W", "W", "W", "W", "W", "W", "W", "W", "W", "W", "C", "C", "C", "C", "C", "C", "W", "W", "W", "W", "W", "W", "C", "C", "C", "C", "C", "C", "W", "W", "W", "W", "W", "W", "W", "W", "W", "W", "W", "W", "Pb", "Pb", "Pb", "Pb", "Pb", "Pb", "Pb", "Pb", "Pb", "Pb", "Pb", "Pb", "Pb", "Pb", "Pb", "Pb", "Pb", "Pb", "Pb", "Pb", "Pb", "Pb", "Pb", "Pb", "Pb", "Pb", "Pb", "Pb", "Pb", "Pb", "Pb", "Pb", "Pb", "Pb", "Pb", "Pb", "Pb", "Pb", "Pb", "Pb", "Pb", "Pb", "Pb", "Pb", "Pb", "Pb", "Pb", "Pb", "Pb", "Pb", "Pb", "Pb", "Pb", "Pb", "Pb", "Pb"], "positions_angstrom": [[0.336, 6.706, 5.623], [4.184, 13.702, 5.623], [1.021, 20.699, 5.623], [2.642, 4.711, 5.773], [-0.522, 11.707, 5.773], [3.327, 18.704, 5.773], [2.204, 1.266, 5.622], [-0.96, 8.263, 5.622], [2.888, 15.26, 5.622], [0.563, 4.571, 5.5], [4.412, 11.567, 5.5], [1.248, 18.564, 5.5], [5.583, 4.457, 6.158], [2.419, 11.454, 6.158], [-0.745, 18.451, 6.158], [0.819, 2.601, 6.373], [4.668, 9.598, 6.373], [1.504, 16.594, 6.373], [4.114, 6.001, 6.308], [0.95, 12.998, 6.308], [-2.213, 19.995, 6.308], [5.733, 2.38, 6.342], [2.569, 9.376, 6.342], [-0.594, 16.373, 6.342], [3.662, 2.369, 6.717], [0.498, 9.366, 6.717], [4.347, 16.362, 6.717], [5.795, 0.372, 6.924], [2.631, 7.369, 6.924], [-0.533, 14.365, 6.924], [1.677, 0.063, 7.44], [5.526, 7.06, 7.44], [2.362, 14.056, 7.44], [0.806, 5.139, 7.73], [4.655, 12.136, 7.73], [1.491, 19.133, 7.73], [3.631, 4.931, 8.267], [0.467, 11.927, 8.267], [4.316, 18.924, 8.267], [5.86, 3.022, 8.517], [2.696, 10.019, 8.517], [-0.468, 17.016, 8.517], [3.779, 2.855, 8.732], [0.615, 9.852, 8.732], [4.464, 16.849, 8.732], [2.195, 6.405, 8.719], [-0.969, 13.402, 8.719], [2.88, 20.398, 8.719], [1.697, 2.727, 8.983], [5.546, 9.723, 8.983], [2.382, 16.72, 8.983], [3.946, 0.824, 9.302], [0.782, 7.821, 9.302], [4.631, 14.818, 9.302], [0.277, 4.201, 9.532], [4.126, 11.198, 9.532], [0.962, 18.195, 9.532], [1.859, 0.703, 9.532], [5.708, 7.7, 9.532], [2.544, 14.696, 9.532], [6.788, 0.557, 9.763], [3.622, 7.558, 9.764], [0.459, 14.55, 9.76], [5.819, 5.639, 10.028], [2.648, 12.631, 10.024], [-0.504, 19.63, 10.034], [1.761, 5.313, 10.492], [-1.416, 12.318, 10.51], [2.441, 19.313, 10.502], [3.965, 3.497, 10.743], [0.783, 10.506, 10.75], [4.643, 17.508, 10.748], [-0.247, 3.152, 11.245], [3.59, 10.161, 11.251], [0.431, 17.152, 11.243], [2.048, 1.267, 11.594], [5.892, 8.276, 11.59], [2.748, 15.267, 11.576], [-0.05, 1.066, 11.815], [3.792, 8.078, 11.812], [0.638, 15.071, 11.798], [-0.0, 3.837, 13.388], [3.783, 10.856, 13.352], [0.66, 17.852, 13.367], [4.839, 0.93, 12.008], [1.672, 7.93, 12.011], [-1.487, 14.926, 11.974], [3.978, 5.977, 12.197], [0.778, 12.981, 12.228], [4.648, 19.961, 12.195], [3.477, 2.391, 12.612], [0.294, 9.39, 12.6], [4.17, 16.372, 12.601], [1.906, 5.933, 12.597], [-1.294, 12.974, 12.658], [2.553, 19.941, 12.606], [-0.181, 5.721, 12.525], [3.633, 12.744, 12.551], [0.462, 19.737, 12.524], [2.03, 3.867, 12.88], [-1.169, 10.886, 12.917], [2.714, 17.867, 12.908], [4.914, 3.667, 13.398], [1.7, 10.646, 13.416], [-1.411, 17.602, 13.417], [0.05, 1.831, 13.719], [3.896, 8.852, 13.713], [0.838, 15.828, 13.682], [6.265, 3.732, 16.242], [9.916, 4.18, 15.714], [8.645, 7.163, 15.111], [6.376, 9.798, 15.647], [12.259, 6.601, 15.007], [9.704, 10.027, 16.216], [8.744, 13.279, 15.091], [6.024, 15.663, 15.896], [11.913, 12.698, 15.556], [10.016, 16.459, 15.619], [7.352, 18.888, 15.87], [8.602, 1.142, 16.032], [11.18, 19.524, 15.254], [11.635, 1.025, 15.212], [5.655, 1.876, 18.858], [9.22, 2.025, 18.977], [7.42, 5.094, 19.003], [5.538, 7.981, 18.846], [10.871, 5.009, 18.725], [9.054, 8.013, 18.794], [7.095, 10.991, 18.723], [5.294, 14.054, 18.87], [10.701, 11.123, 18.997], [8.785, 13.884, 18.394], [6.899, 16.958, 18.789], [5.112, 19.903, 18.622], [10.321, 16.956, 18.816], [8.603, 19.979, 18.981], [5.923, -0.026, 21.806], [9.429, -0.026, 21.806], [7.572, 2.973, 21.806], [5.715, 5.971, 21.806], [11.079, 2.973, 21.806], [9.222, 5.971, 21.806], [7.365, 8.97, 21.806], [5.508, 11.968, 21.806], [10.871, 8.97, 21.806], [9.014, 11.968, 21.806], [7.158, 14.967, 21.806], [5.301, 17.966, 21.806], [10.664, 14.967, 21.806], [8.807, 17.966, 21.806], [5.785, 3.972, 24.666], [9.291, 3.972, 24.666], [7.434, 6.971, 24.666], [5.577, 9.969, 24.666], [10.94, 6.971, 24.666], [9.084, 9.969, 24.666], [7.227, 12.968, 24.666], [5.37, 15.967, 24.666], [10.733, 12.968, 24.666], [8.876, 15.967, 24.666], [7.019, 18.965, 24.666], [7.642, 0.974, 24.666], [10.526, 18.965, 24.666], [11.148, 0.974, 24.666]]}, "structure_relaxed_by_DFT": {"cell_angstrom": [[7.013, 0.0, 0.0], [-2.479, 20.99, 0.0], [0.0, 0.0, 30.166]], "elements": ["W", "W", "W", "W", "W", "W", "C", "C", "C", "C", "C", "C", "W", "W", "W", "W", "W", "W", "C", "C", "C", "C", "C", "C", "W", "W", "W", "W", "W", "W", "W", "W", "W", "W", "W", "W", "W", "W", "W", "W", "W", "W", "C", "C", "C", "C", "C", "C", "W", "W", "W", "W", "W", "W", "C", "C", "C", "C", "C", "C", "W", "W", "W", "W", "W", "W", "W", "W", "W", "W", "W", "W", "W", "W", "W", "W", "W", "W", "C", "C", "C", "C", "C", "C", "W", "W", "W", "W", "W", "W", "C", "C", "C", "C", "C", "C", "W", "W", "W", "W", "W", "W", "W", "W", "W", "W", "W", "W", "Pb", "Pb", "Pb", "Pb", "Pb", "Pb", "Pb", "Pb", "Pb", "Pb", "Pb", "Pb", "Pb", "Pb", "Pb", "Pb", "Pb", "Pb", "Pb", "Pb", "Pb", "Pb", "Pb", "Pb", "Pb", "Pb", "Pb", "Pb", "Pb", "Pb", "Pb", "Pb", "Pb", "Pb", "Pb", "Pb", "Pb", "Pb", "Pb", "Pb", "Pb", "Pb", "Pb", "Pb", "Pb", "Pb", "Pb", "Pb", "Pb", "Pb", "Pb", "Pb", "Pb", "Pb", "Pb", "Pb"], "positions_angstrom": [[0.336, 6.706, 5.623], [4.184, 13.702, 5.623], [1.021, 20.699, 5.623], [2.642, 4.711, 5.773], [-0.522, 11.707, 5.773], [3.327, 18.704, 5.773], [2.204, 1.266, 5.622], [-0.96, 8.263, 5.622], [2.888, 15.26, 5.622], [0.563, 4.571, 5.5], [4.412, 11.567, 5.5], [1.248, 18.564, 5.5], [5.583, 4.457, 6.158], [2.419, 11.454, 6.158], [-0.745, 18.451, 6.158], [0.819, 2.601, 6.373], [4.668, 9.598, 6.373], [1.504, 16.594, 6.373], [4.114, 6.001, 6.308], [0.95, 12.998, 6.308], [-2.213, 19.995, 6.308], [5.733, 2.38, 6.342], [2.569, 9.376, 6.342], [-0.594, 16.373, 6.342], [3.662, 2.369, 6.717], [0.498, 9.366, 6.717], [4.347, 16.362, 6.717], [5.795, 0.372, 6.924], [2.631, 7.369, 6.924], [-0.533, 14.365, 6.924], [1.677, 0.063, 7.44], [5.526, 7.06, 7.44], [2.362, 14.056, 7.44], [0.806, 5.139, 7.73], [4.655, 12.136, 7.73], [1.491, 19.133, 7.73], [3.631, 4.931, 8.267], [0.467, 11.927, 8.267], [4.316, 18.924, 8.267], [5.86, 3.022, 8.517], [2.696, 10.019, 8.517], [-0.468, 17.016, 8.517], [3.779, 2.855, 8.732], [0.615, 9.852, 8.732], [4.464, 16.849, 8.732], [2.195, 6.405, 8.719], [-0.969, 13.402, 8.719], [2.88, 20.398, 8.719], [1.697, 2.727, 8.983], [5.546, 9.723, 8.983], [2.382, 16.72, 8.983], [3.946, 0.824, 9.302], [0.782, 7.821, 9.302], [4.631, 14.818, 9.302], [0.277, 4.201, 9.532], [4.126, 11.198, 9.532], [0.962, 18.195, 9.532], [1.859, 0.703, 9.532], [5.708, 7.7, 9.532], [2.544, 14.696, 9.532], [6.78, 0.568, 9.761], [3.614, 7.572, 9.756], [0.455, 14.566, 9.747], [5.837, 5.64, 10.054], [2.665, 12.634, 10.056], [-0.489, 19.632, 10.067], [1.775, 5.303, 10.484], [-1.406, 12.313, 10.497], [2.449, 19.31, 10.494], [3.97, 3.53, 10.743], [0.791, 10.548, 10.743], [4.649, 17.53, 10.746], [-0.229, 3.165, 11.25], [3.604, 10.174, 11.256], [0.445, 17.159, 11.24], [2.006, 1.276, 11.592], [5.851, 8.278, 11.582], [2.708, 15.279, 11.56], [-0.091, 1.093, 11.812], [3.76, 8.104, 11.802], [0.607, 15.096, 11.787], [-0.05, 3.845, 13.375], [3.746, 10.85, 13.35], [0.615, 17.817, 13.331], [4.804, 0.962, 11.976], [1.638, 7.966, 11.975], [-1.517, 14.961, 11.927], [3.943, 6.015, 12.221], [0.755, 13.014, 12.245], [4.611, 19.994, 12.226], [3.426, 2.408, 12.626], [0.255, 9.422, 12.583], [4.132, 16.39, 12.6], [1.844, 5.973, 12.553], [-1.347, 13.008, 12.605], [2.496, 19.963, 12.571], [-0.251, 5.729, 12.527], [3.572, 12.743, 12.563], [0.405, 19.719, 12.538], [1.991, 3.895, 12.872], [-1.207, 10.904, 12.899], [2.678, 17.874, 12.908], [4.852, 3.691, 13.377], [1.65, 10.656, 13.409], [-1.463, 17.598, 13.433], [0.031, 1.858, 13.71], [3.871, 8.86, 13.701], [0.813, 15.819, 13.672], [6.331, 3.752, 16.162], [9.912, 4.083, 15.708], [8.641, 7.152, 15.096], [6.293, 9.774, 15.584], [12.16, 6.561, 15.018], [9.67, 10.057, 16.172], [8.499, 13.263, 15.079], [5.952, 15.655, 15.849], [11.728, 12.714, 15.586], [9.937, 16.369, 15.586], [7.441, 18.884, 15.818], [8.624, 1.054, 15.925], [11.19, 19.475, 15.224], [11.698, 1.018, 15.219], [5.674, 1.866, 18.732], [9.189, 2.039, 18.827], [7.471, 5.139, 18.892], [5.525, 8.001, 18.73], [10.908, 5.003, 18.598], [9.136, 8.01, 18.647], [7.138, 10.981, 18.581], [5.394, 14.056, 18.716], [10.796, 11.176, 18.891], [8.836, 13.875, 18.254], [6.914, 17.032, 18.641], [5.065, 19.95, 18.424], [10.287, 16.966, 18.693], [8.572, 20.007, 18.86], [5.938, -0.002, 21.586], [9.444, -0.002, 21.586], [7.587, 2.997, 21.586], [5.73, 5.996, 21.586], [11.093, 2.997, 21.586], [9.236, 5.996, 21.586], [7.38, 8.994, 21.586], [5.523, 11.993, 21.586], [10.886, 8.994, 21.586], [9.029, 11.993, 21.586], [7.172, 14.991, 21.586], [5.315, 17.99, 21.586], [10.678, 14.991, 21.586], [8.822, 17.99, 21.586], [5.799, 3.996, 24.446], [9.306, 3.996, 24.446], [7.449, 6.995, 24.446], [5.592, 9.994, 24.446], [10.955, 6.995, 24.446], [9.098, 9.994, 24.446], [7.241, 12.992, 24.446], [5.385, 15.991, 24.446], [10.748, 12.992, 24.446], [8.891, 15.991, 24.446], [7.034, 18.989, 24.446], [7.656, 0.998, 24.446], [10.54, 18.989, 24.446], [11.162, 0.998, 24.446]]}, "work_of_adhesion_is_capped": "The calculated work to part is larger than the metal's own work of cohesion, so the work of adhesion is the latter. The work to part is the interface's, and a margin of under about 0.1 J/m² doesn't settle which would break first.", "run_times": ["search of a film's placings with PET-MAD (164 atoms): 189 s on 16 vCPUs (AMD EPYC).", "r²SCAN+rVV10 relaxation of a slab, 5 runs (56 to 164 atoms): 141 to 940 s each on 16 vCPUs (AMD EPYC, Intel Xeon)."]}